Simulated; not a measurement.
{"material": "amorphous SiO₂/largely crystalline HfO₂ with an oxide layer of 75% Ta and 25% Nb", "family": "dipole layers between amorphous silica and largely crystalline hafnia", "design": {"dopant": "Ta", "codopant": "Nb", "share": 25}, "added_cations_1e14_per_cm2": {"Nb": 1.81, "Ta": 5.44}, "method": "Learned potentials made this structure. NEP89 quenched the two films, and PET-MAD relaxed them, and then, with every mass set to 25 u, melted the middle of the stack at 5000 K, held it at 3200 K for 4.5 ps, cooled it to 1400 K in 9 ps and then to 100 K, and relaxed it. r²SCAN at 500 eV (PAW, Γ point, dipole correction) then relaxed it for up to 12 steps, towards 0.12 eV/Å. Atoms tagged 0 stayed where the potentials put them, and those tagged 2 moved as one body. The undoped stacks' and crystalline oxides' values were calculated beforehand in the DFT code, with the same PAW files. A threshold shift is the vacuum step of a blank, which is the same stack with a layer of HfO₂, less this stack's.", "check_against_measurements": "This method missed its check: for six elements, differences between mean shifts were 0.32 V off, where 0.25 was allowed and predicting no change gives 0.44. That supports a large change's direction, and not its size. The other quantities are unchecked. No measured shift was compared for Nb.", "limits": "There is no silicon channel, gate metal or fixed charge, and the layer was put at the interface by hand. The potentials have no explicit long-range electrostatics. PET-MAD's energies favour large dipoles more than r²SCAN's do, so it probably exaggerates differences between layers. The slab's free faces can set its gap. The melt's height is fixed by an assumed volume for each oxide, which the added thickness mostly repeats.", "note": "This is one small glass. Its step scatters from glass to glass by 0.6 to 1.2 V, depending on the layer, so only the mean of many is a prediction. A state's shares are as the DFT code divides it among the atoms, and another division would give other shares.", "zero_of_the_shifts": "The blank only adds HfO₂ to HfO₂, which should shift nothing, yet its vacuum step lies 0.26 ± 0.05 V from that of the stack with no layer, for an unknown cause. So the zero of these shifts is unsure by about that much, and those from the blank were mostly more negative than the measured ones. This layer's mean shift is negative from the blank and positive from the stack with no layer, so the calculation doesn't show which way it moves a threshold.", "threshold_shift_of_all_cells_V": {"mean": -0.196, "standard_error": 0.076, "cells": 127, "mean_from_the_stack_with_no_layer": 0.067}, "r2SCAN": {"vacuum_step_hafnia_less_silica_eV": -0.975, "slab_gap_eV": 3.098, "highest_filled_state_shares": {"O": 0.94, "Si": 0.0, "Hf": 0.05, "Ta": 0.0, "Nb": 0.01}, "lowest_empty_state_shares": {"O": 0.3, "Si": 0.0, "Hf": 0.05, "Ta": 0.02, "Nb": 0.63}, "threshold_shift_V": -0.364, "largest_force_left_eV_per_angstrom": 0.154, "dopants": {"Nb": {"effective_coordination_number": 5.27, "oxygen_bond_angstrom": 1.961, "share_of_its_oxygens_on_Si": 0.0, "share_of_its_oxygens_on_Hf": 0.67}, "Ta": {"effective_coordination_number": 5.01, "oxygen_bond_angstrom": 1.939, "share_of_its_oxygens_on_Si": 0.38, "share_of_its_oxygens_on_Hf": 0.42}}, "Si_O_Si_bridges": 42, "oxygens_on_one_Si": 12, "O_O_bonds": 0}, "structure_from_the_learned_potentials": {"cell_angstrom": [10.5, 10.5, 30.0], "elements": "O Si O O O O Si O O O Si O O O Si O O Si O Si O Si O O O Si O Si Si O Si Si O O O O Si O O O O O Si O O O O O Si Si Si Si O O O O O O O O Si O O Si Si Si O O Si O Si O Hf O O O Hf Hf Hf O O O Hf Hf O O O Hf Hf O O Hf O O O O Hf O O Hf Hf Hf O O O O O O Hf O Hf O O O O O Hf O Hf Hf O Hf O Hf O O O O O O Hf O Hf O O O O O Hf Hf O O O O O O O Ta O O O Ta O O O O Ta O O Ta Ta O Nb O O Ta O O Nb O O O", "tags": "1010111101100101101110101000101111011100001000010010101001000001011011002222222111221221121211111221122211222111212121212121212122112212121112111111111111111111111111111111", "positions_angstrom": [[4.244, 3.869, 18.933], [9.276, 6.598, 8.897], [2.196, 0.218, 11.151], [2.996, 5.014, 5.18], [6.959, 2.116, 11.215], [10.255, 8.234, 11.856], [8.306, 4.605, 12.208], [0.445, 10.405, 13.141], [1.563, 6.036, 6.911], [8.988, 6.472, 10.44], [2.015, 0.15, 12.756], [9.256, 2.443, 7.464], [2.486, 1.594, 8.904], [10.452, 8.054, 14.407], [8.118, 1.306, 7.353], [8.436, 9.357, 13.402], [4.503, 6.345, 12.28], [5.619, 5.34, 8.451], [4.493, 1.361, 10.566], [3.213, 0.577, 9.941], [8.352, 3.65, 13.504], [3.418, 9.474, 7.434], [2.83, 4.638, 13.124], [8.483, 7.932, 8.378], [5.682, 0.161, 12.486], [4.455, 5.193, 5.883], [5.246, 6.572, 5.52], [1.819, 4.564, 6.247], [5.502, 1.652, 11.793], [4.248, 5.209, 7.54], [1.309, 4.43, 12.625], [10.433, 3.123, 10.31], [6.086, 1.716, 15.167], [9.208, 4.039, 10.96], [0.328, 7.123, 8.843], [8.965, 6.01, 12.791], [10.041, 9.075, 13.219], [1.103, 3.251, 11.459], [0.644, 3.569, 8.751], [4.739, 2.2, 7.597], [10.146, 8.079, 6.469], [4.772, 8.794, 6.858], [9.99, 6.655, 11.713], [6.522, 4.073, 7.932], [7.016, 1.912, 6.319], [3.622, 9.763, 9.036], [6.17, 6.789, 7.978], [7.769, 10.2, 10.924], [5.922, 2.996, 6.841], [5.887, 7.631, 6.605], [7.962, 1.211, 10.277], [8.675, 8.676, 6.953], [4.924, 2.571, 12.976], [8.685, 10.321, 7.002], [9.549, 1.704, 10.237], [0.257, 4.085, 6.144], [2.465, 3.141, 6.768], [6.795, 4.985, 11.869], [2.119, 8.528, 7.287], [7.323, 1.287, 8.768], [10.026, 3.853, 7.597], [3.101, 0.407, 6.701], [5.366, 3.873, 5.581], [5.799, 6.146, 11.378], [0.922, 7.451, 7.35], [9.437, 4.006, 14.706], [3.282, 3.407, 15.372], [9.201, 5.213, 7.998], [3.981, 5.671, 13.667], [5.29, 5.519, 9.987], [3.167, 1.871, 7.449], [7.318, 8.254, 6.115], [9.79, 2.288, 23.291], [8.435, 9.292, 24.751], [3.184, 5.788, 24.761], [8.435, 5.787, 24.753], [9.803, 5.786, 23.284], [7.134, 4.035, 24.39], [9.803, 9.289, 23.282], [6.858, 1.949, 18.081], [4.177, 9.223, 21.198], [6.669, 4.375, 19.754], [1.888, 7.537, 24.391], [7.14, 7.538, 24.382], [9.203, 5.794, 21.048], [8.376, 0.552, 22.801], [5.985, 2.29, 24.819], [0.444, 9.271, 19.105], [5.434, 5.969, 19.251], [3.127, 4.03, 22.81], [9.236, 2.746, 15.708], [1.88, 0.54, 24.398], [3.178, 5.346, 16.974], [9.536, 9.308, 21.139], [9.129, 8.216, 18.807], [6.512, 7.639, 11.374], [2.715, 7.493, 20.743], [0.733, 2.288, 24.82], [5.656, 4.035, 23.006], [2.878, 4.166, 20.714], [7.496, 9.239, 17.745], [4.551, 5.788, 23.288], [0.407, 4.035, 23.008], [5.995, 5.793, 24.811], [5.896, 6.324, 17.369], [6.667, 7.297, 19.98], [3.139, 7.54, 22.807], [5.654, 0.542, 23.006], [4.538, 2.289, 23.297], [9.716, 2.366, 21.175], [3.129, 0.347, 20.67], [4.362, 5.675, 21.096], [5.996, 9.286, 24.812], [1.81, 5.742, 21.141], [5.666, 7.539, 22.994], [7.203, 2.143, 20.847], [7.133, 0.541, 24.39], [4.306, 2.32, 21.188], [4.55, 9.29, 23.29], [2.291, 7.079, 17.473], [3.176, 2.291, 24.779], [8.451, 7.592, 20.616], [8.377, 4.029, 22.802], [8.588, 0.635, 20.68], [0.743, 5.791, 24.815], [0.859, 5.81, 11.842], [3.184, 9.291, 24.762], [6.974, 3.924, 16.429], [0.407, 0.542, 23.007], [3.126, 0.552, 22.812], [8.416, 3.932, 20.654], [3.737, 7.131, 18.998], [1.882, 4.035, 24.397], [8.427, 2.29, 24.77], [1.843, 2.152, 20.406], [0.417, 7.538, 22.998], [1.756, 4.18, 18.914], [8.39, 7.54, 22.797], [5.672, 2.441, 19.599], [6.821, 5.707, 15.808], [7.411, 10.056, 19.568], [0.743, 9.285, 24.814], [5.546, 9.471, 17.437], [1.655, 9.375, 20.787], [9.518, 3.637, 18.974], [3.275, 6.899, 14.5], [8.967, 5.444, 15.387], [9.951, 7.352, 16.079], [4.017, 0.051, 15.335], [0.69, 6.103, 16.62], [8.142, 0.191, 16.631], [3.948, 10.436, 17.449], [2.361, 10.174, 18.501], [0.384, 4.127, 13.94], [10.117, 0.716, 19.16], [1.358, 2.358, 17.368], [7.498, 2.051, 16.342], [2.648, 1.371, 13.579], [4.037, 1.83, 16.977], [4.174, 1.957, 14.683], [3.943, 8.688, 14.596], [0.445, 8.648, 17.035], [2.95, 3.575, 17.383], [3.268, 8.588, 16.48], [2.826, 9.299, 13.241], [6.878, 9.223, 12.349], [1.285, 7.438, 19.183], [5.69, 8.533, 13.926], [0.507, 2.527, 19.042], [5.322, 5.317, 14.507], [4.54, 0.717, 19.187], [8.058, 7.619, 16.383]]}, "structure_after_r2SCAN": {"cell_angstrom": [10.5, 10.5, 30.0], "elements": "O Si O O O O Si O O O Si O O O Si O O Si O Si O Si O O O Si O Si Si O Si Si O O O O Si O O O O O Si O O O O O Si Si Si Si O O O O O O O O Si O O Si Si Si O O Si O Si O Hf O O O Hf Hf Hf O O O Hf Hf O O O Hf Hf O O Hf O O O O Hf O O Hf Hf Hf O O O O O O Hf O Hf O O O O O Hf O Hf Hf O Hf O Hf O O O O O O Hf O Hf O O O O O Hf Hf O O O O O O O Ta O O O Ta O O O O Ta O O Ta Ta O Nb O O Ta O O Nb O O O", "tags": "1010111101100101101110101000101111011100001000010010101001000001011011002222222111221221121211111221122211222111212121212121212122112212121112111111111111111111111111111111", "positions_angstrom": [[4.61, 3.309, 18.804], [9.276, 6.598, 8.897], [2.199, 0.049, 11.125], [2.996, 5.014, 5.18], [7.044, 1.947, 11.205], [10.469, 7.961, 12.002], [8.4, 4.4, 12.169], [0.618, 10.088, 13.275], [1.563, 6.036, 6.911], [9.081, 6.399, 10.453], [2.142, -0.203, 12.728], [9.256, 2.443, 7.464], [2.486, 1.594, 8.904], [10.443, 7.77, 14.594], [8.118, 1.306, 7.353], [8.564, 9.149, 13.343], [4.616, 6.174, 12.322], [5.619, 5.34, 8.451], [4.484, 1.323, 10.573], [3.196, 0.552, 9.95], [8.486, 3.381, 13.41], [3.418, 9.474, 7.434], [2.989, 4.312, 12.991], [8.483, 7.932, 8.378], [5.736, -0.082, 12.323], [4.455, 5.193, 5.883], [5.246, 6.572, 5.52], [1.819, 4.564, 6.247], [5.586, 1.457, 11.745], [4.248, 5.209, 7.54], [1.453, 4.146, 12.52], [10.488, 2.982, 10.243], [6.338, 1.048, 14.966], [9.278, 3.902, 10.884], [0.328, 7.123, 8.843], [9.088, 5.766, 12.786], [10.167, 8.779, 13.37], [1.194, 3.004, 11.345], [0.644, 3.569, 8.751], [4.739, 2.2, 7.597], [10.146, 8.079, 6.469], [4.772, 8.794, 6.858], [10.12, 6.425, 11.722], [6.522, 4.073, 7.932], [7.016, 1.912, 6.319], [3.622, 9.763, 9.036], [6.17, 6.789, 7.978], [7.89, 10.049, 10.839], [5.922, 2.996, 6.841], [5.887, 7.631, 6.605], [8.034, 1.074, 10.238], [8.675, 8.676, 6.953], [5.124, 2.344, 12.995], [8.685, 10.321, 7.002], [9.615, 1.564, 10.155], [0.257, 4.085, 6.144], [2.465, 3.141, 6.768], [6.894, 4.816, 11.83], [2.119, 8.528, 7.287], [7.323, 1.287, 8.768], [10.026, 3.853, 7.597], [3.101, 0.407, 6.701], [5.366, 3.873, 5.581], [5.894, 5.993, 11.384], [0.922, 7.451, 7.35], [9.635, 3.602, 14.6], [3.46, 2.939, 15.266], [9.201, 5.213, 7.998], [4.105, 5.324, 13.63], [5.317, 5.44, 9.99], [3.167, 1.871, 7.449], [7.318, 8.254, 6.115], [10.26, 1.64, 23.099], [8.906, 8.644, 24.56], [3.655, 5.14, 24.57], [8.905, 5.14, 24.561], [10.273, 5.139, 23.092], [7.604, 3.387, 24.199], [10.273, 8.641, 23.091], [7.235, 1.376, 17.859], [4.643, 8.604, 20.997], [7.078, 3.772, 19.593], [2.358, 6.89, 24.2], [7.61, 6.89, 24.191], [9.646, 5.154, 20.83], [8.847, -0.096, 22.609], [6.456, 1.642, 24.628], [0.917, 8.719, 18.967], [5.827, 5.382, 19.154], [3.597, 3.382, 22.618], [9.496, 2.24, 15.467], [2.351, -0.108, 24.207], [3.47, 4.805, 16.876], [9.998, 8.642, 20.884], [9.581, 7.516, 18.38], [6.621, 7.465, 11.311], [3.122, 6.878, 20.586], [1.203, 1.64, 24.629], [6.126, 3.388, 22.815], [3.279, 3.533, 20.56], [7.821, 8.766, 17.479], [5.021, 5.14, 23.097], [0.877, 3.388, 22.816], [6.465, 5.145, 24.619], [6.207, 5.661, 17.266], [7.139, 6.655, 19.846], [3.609, 6.892, 22.615], [6.125, -0.106, 22.815], [5.009, 1.642, 23.106], [10.152, 1.728, 20.97], [3.599, -0.269, 20.5], [4.784, 5.057, 20.943], [6.466, 8.639, 24.621], [2.243, 5.118, 20.998], [6.136, 6.892, 22.803], [7.632, 1.505, 20.617], [7.604, -0.107, 24.198], [4.758, 1.687, 21.008], [5.02, 8.642, 23.099], [2.643, 6.575, 17.311], [3.647, 1.643, 24.588], [8.948, 6.939, 20.348], [8.848, 3.381, 22.61], [8.995, -0.004, 20.49], [1.214, 5.144, 24.623], [0.972, 5.54, 11.782], [3.654, 8.643, 24.571], [7.159, 3.338, 16.093], [0.877, -0.106, 22.816], [3.596, -0.096, 22.62], [8.828, 3.301, 20.466], [4.122, 6.55, 18.841], [2.352, 3.387, 24.206], [8.897, 1.642, 24.578], [2.266, 1.528, 20.257], [0.888, 6.891, 22.806], [2.09, 3.569, 18.809], [8.86, 6.892, 22.606], [6.08, 1.879, 19.403], [7.065, 5.202, 15.643], [7.869, 9.364, 19.38], [1.213, 8.638, 24.622], [5.917, 9.036, 17.162], [2.106, 8.78, 20.656], [9.897, 3.005, 18.779], [3.343, 6.49, 14.507], [9.206, 4.972, 15.4], [10.181, 6.905, 16.288], [4.104, -0.4, 15.217], [0.96, 5.607, 16.553], [8.532, -0.336, 16.356], [4.299, 9.937, 17.276], [2.764, 9.646, 18.407], [0.558, 3.783, 13.823], [10.483, 0.088, 18.969], [1.72, 1.734, 17.24], [7.773, 1.501, 16.085], [2.893, 0.994, 13.484], [4.404, 1.37, 16.828], [4.402, 1.514, 14.599], [4.096, 8.274, 14.443], [1.041, 8.132, 16.941], [3.264, 3.042, 17.27], [3.698, 8.102, 16.394], [2.965, 8.914, 13.092], [7.02, 9.042, 12.275], [1.662, 6.843, 19.075], [5.853, 8.284, 13.816], [0.889, 1.896, 18.914], [5.465, 4.964, 14.42], [4.967, 0.154, 18.994], [8.203, 7.119, 16.238]]}, "run_times": ["melt and quench of 2 cells with the learned potential PET-MAD, 64 runs (172 atoms): 3,466 to 6,627 s each on 4 vCPUs (AMD EPYC, Intel Xeon).", "r²SCAN relaxation, 128 runs (172 atoms): 137 to 808 s each on 16 vCPUs (AMD EPYC, Intel Xeon).", "HSE06 single point, 4 runs (172 atoms): 474 to 618 s each on 16 vCPUs (AMD EPYC)."]}